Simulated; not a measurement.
{"material": "amorphous Nb₀.₇Si₀.₃O₂.₃₅ on Ge₇Sn", "family": "amorphous insulators on silicon, germanium and other cubic channels", "design": {"channel": "Ge7Sn", "host": "Nb", "guest": "Si", "share": 0.3, "nitrogen": 0}, "what": "one periodic stack of amorphous Nb₀.₇Si₀.₃O₂.₃₅ and Ge₇Sn(001), with two interfaces", "formula": "Nb28Sn12Ge76O110Si12", "method": "A stack is periodic, with two abrupt interfaces on Ge₇Sn(001), and has no native oxide, interlayer, hydrogen or fixed charge. The insulator has just enough extra anions to take the electrons of the faces' cut bonds. The channel is an unstrained, ordered cell of eight atoms, and not a random alloy. The insulator was melted and quenched between the faces by the learned potential PET-MAD, with every mass set to 25 u, under restraints that keep the channel whole, its back bonds free of anions, the anions apart and the film unpolarised. Then r²SCAN relaxed it for up to about eight steps at one k-point, with the channel's inner planes held, and lined up the two sides by the potentials at their atoms. The insulator's edges are medians over 6 cells of the glass alone, which PET-MAD quenched and r²SCAN relaxed. They are from PBE0 with 1/ε∞ of exact exchange, in one snapshot of PET-MAD's zero-point and 300 K vibrations. The channel's edges are HSE06's at r²SCAN's lattice, with the valence edge raised as spin–orbit coupling raises r²SCAN's. The code is our DFT code, but for the channel's lattice and spin–orbit shift and the glass's ε∞, which are VASP's.", "check_against_measurements": {"summary": "This method failed its check, against internal photoemission from one group on 12 channels and photoemission from seven groups on silicon. Between channels, a change in the insulator's conduction edge over the channel's valence edge was 0.68 eV off (root mean square), where 0.5 was allowed and predicting no change gives 0.70. A change of insulator was 0.69 eV off for electrons, against 0.64, and 0.87 for holes, against 0.92. Without silica, both were about twice as far off as predicting no change. Against internal photoemission, the conduction edges of insulators other than silica lay 0.5 eV too low on silicon, on average, and 0.5 eV too high on germanium. Barriers for holes were 0.7 eV too high on average, and Al₂O₃'s and HfO₂'s on silicon 0.9 to 2.3 eV too high. Nine of the alloy channels weren't compared, SiGe among them. The channel's gap, which the barrier for electrons subtracts, is unchecked, as are the density, the permittivity and the bonds.", "properties": {}}, "caveats": ["The potential feels no long-range field, and it sets where the ions near the interface end up, and so the interface's dipole. Melting eight pairs again in r²SCAN moved their mean barriers by up to 0.7 eV, and the standard errors leave that out.", "A stack has a gap if r²SCAN gives it over 0.3 eV at its one k-point. The others are averaged in, and the mean is unsound if they are the majority.", "By our own rule, a cell is partly crystallised if its cations' strongest Bragg peak is over half a perfect crystal's. Glassy ones have 0.15 to 0.4 of it, and some lie between.", "The hybrid's gaps of these glasses can miss those of real films by about 2 eV either way. Silica's is 9.9 eV against a measured 8.9 (Afanas'ev and Stesmans, 2000)."], "caution": "Some of these results are doubtful; see the notes after them.", "this_stack": {"electron_barrier_ev": 1.567, "hole_barrier_ev": 4.128, "r2scan_gap_at_one_k_point_ev": 0.485}, "mean_of_all_stacks": {"electron_barrier_ev": 1.64, "hole_barrier_ev": 4.055, "percent_with_a_gap": 70.0}, "partly_crystallised": false, "strongest_bragg_peak_of_the_cations": 0.234, "mean_atom_of_the_channel_faces": {"bonds_to_insulator_anions": 2.062, "bonds_to_insulator_cations": 0.0, "bonds_along_the_face": 0.0, "share_with_under_four_bonds": 0.0}, "largest_force_left_ev_angstrom": 0.304, "quench_ps": 13.8, "structure_from_learned_potential": {"lattice_angstrom": [[11.592, 0.0, 0.0], [0.0, 11.592, 0.0], [0.0, 0.0, 37.326]], "sites_fractional": [["Ge", 0.0542, 0.0206, 0.393], ["Ge", 0.2322, 0.2515, 0.3881], ["Ge", 0.9694, 0.458, 0.3958], ["Ge", 0.2859, 0.7764, 0.3868], ["Ge", 0.492, 0.9712, 0.3894], ["Ge", 0.7832, 0.2349, 0.3994], ["Ge", 0.5433, 0.5239, 0.396], ["Ge", 0.7197, 0.7504, 0.39], ["Ge", 0.1124, 0.3757, 0.3502], ["Sn", 0.385, 0.1311, 0.3527], ["Ge", 0.1418, 0.8803, 0.3502], ["Sn", 0.3855, 0.6104, 0.3515], ["Ge", 0.644, 0.3689, 0.358], ["Sn", 0.8835, 0.1045, 0.3522], ["Ge", 0.6144, 0.8662, 0.3459], ["Sn", 0.879, 0.629, 0.3571], ["Ge", 0.9987, 0.2479, 0.3108], ["Ge", 0.2549, 0.0047, 0.3105], ["Ge", 0.0074, 0.7563, 0.3138], ["Ge", 0.2414, 0.4942, 0.3118], ["Ge", 0.5134, 0.2621, 0.3134], ["Ge", 0.7426, 0.9915, 0.3109], ["Ge", 0.4963, 0.7455, 0.3083], ["Ge", 0.7522, 0.499, 0.3139], ["Ge", 0.125, 0.125, 0.273], ["Ge", 0.375, 0.375, 0.273], ["Ge", 0.125, 0.625, 0.273], ["Ge", 0.375, 0.875, 0.273], ["Ge", 0.625, 0.125, 0.273], ["Ge", 0.875, 0.375, 0.273], ["Ge", 0.625, 0.625, 0.273], ["Ge", 0.875, 0.875, 0.273], ["Ge", 0.0041, 0.9959, 0.2355], ["Ge", 0.2459, 0.2541, 0.2355], ["Ge", 0.0041, 0.4959, 0.2355], ["Ge", 0.2459, 0.7541, 0.2355], ["Ge", 0.5041, 0.9959, 0.2355], ["Ge", 0.7459, 0.2541, 0.2355], ["Ge", 0.5041, 0.4959, 0.2355], ["Ge", 0.7459, 0.7541, 0.2355], ["Ge", 0.125, 0.375, 0.1954], ["Sn", 0.375, 0.125, 0.1954], ["Ge", 0.125, 0.875, 0.1954], ["Sn", 0.375, 0.625, 0.1954], ["Ge", 0.625, 0.375, 0.1954], ["Sn", 0.875, 0.125, 0.1954], ["Ge", 0.625, 0.875, 0.1954], ["Sn", 0.875, 0.625, 0.1954], ["Ge", 0.0041, 0.2541, 0.1553], ["Ge", 0.2459, 0.9959, 0.1553], ["Ge", 0.0041, 0.7541, 0.1553], ["Ge", 0.2459, 0.4959, 0.1553], ["Ge", 0.5041, 0.2541, 0.1553], ["Ge", 0.7459, 0.9959, 0.1553], ["Ge", 0.5041, 0.7541, 0.1553], ["Ge", 0.7459, 0.4959, 0.1553], ["Ge", 0.125, 0.125, 0.1177], ["Ge", 0.375, 0.375, 0.1177], ["Ge", 0.125, 0.625, 0.1177], ["Ge", 0.375, 0.875, 0.1177], ["Ge", 0.625, 0.125, 0.1177], ["Ge", 0.875, 0.375, 0.1177], ["Ge", 0.625, 0.625, 0.1177], ["Ge", 0.875, 0.875, 0.1177], ["Ge", 0.0035, 0.0026, 0.0818], ["Ge", 0.238, 0.2607, 0.08], ["Ge", 0.9935, 0.5063, 0.0798], ["Ge", 0.2522, 0.745, 0.0814], ["Ge", 0.4923, 0.0111, 0.0813], ["Ge", 0.7474, 0.2513, 0.0782], ["Ge", 0.5064, 0.4954, 0.0782], ["Ge", 0.7419, 0.7547, 0.0785], ["Ge", 0.0861, 0.3564, 0.044], ["Sn", 0.375, 0.1449, 0.0368], ["Ge", 0.1343, 0.8828, 0.0487], ["Sn", 0.3705, 0.6152, 0.0373], ["Ge", 0.6238, 0.3693, 0.0373], ["Sn", 0.8786, 0.1211, 0.0368], ["Ge", 0.6109, 0.8853, 0.0451], ["Sn", 0.8646, 0.6281, 0.0342], ["Ge", 0.94, 0.2515, 0.982], ["Ge", 0.2654, 0.9768, 0.0067], ["Ge", 0.0129, 0.7799, 0.0071], ["Ge", 0.2367, 0.4532, 0.0087], ["Ge", 0.5311, 0.231, 0.9915], ["Ge", 0.7183, 0.0025, 0.9997], ["Ge", 0.4768, 0.7852, 0.0053], ["Ge", 0.7533, 0.4687, 0.9936], ["Nb", 0.3418, 0.4251, 0.4616], ["Nb", 0.1866, 0.0969, 0.7003], ["Si", 0.3958, 0.0542, 0.5541], ["Nb", 0.9525, 0.7784, 0.8396], ["O", 0.687, 0.7039, 0.6809], ["O", 0.9852, 0.2925, 0.628], ["O", 0.2041, 0.5282, 0.8025], ["O", 0.8262, 0.5741, 0.7223], ["Nb", 0.1134, 0.6447, 0.4543], ["Nb", 0.5241, 0.6859, 0.679], ["Si", 0.185, 0.172, 0.7891], ["O", 0.3672, 0.3677, 0.9121], ["O", 0.368, 0.4693, 0.7551], ["O", 0.9344, 0.121, 0.9528], ["O", 0.301, 0.3377, 0.9829], ["O", 0.979, 0.7024, 0.6825], ["O", 0.2339, 0.539, 0.4745], ["O", 0.5962, 0.64, 0.5743], ["Nb", 0.511, 0.5388, 0.7689], ["O", 0.2288, 0.7104, 0.4253], ["O", 0.8543, 0.3399, 0.7051], ["O", 0.0519, 0.9775, 0.438], ["O", 0.0021, 0.7536, 0.4349], ["O", 0.1362, 0.6905, 0.9959], ["O", 0.6048, 0.8294, 0.8199], ["O", 0.6127, 0.8742, 0.4827], ["O", 0.7112, 0.9416, 0.6265], ["Nb", 0.3767, 0.7027, 0.9019], ["O", 0.0788, 0.0943, 0.5724], ["Si", 0.4946, 0.3106, 0.9068], ["Nb", 0.226, 0.3452, 0.9353], ["Nb", 0.0988, 0.1832, 0.6138], ["O", 0.4066, 0.7947, 0.6916], ["Si", 0.5935, 0.5344, 0.9213], ["Si", 0.0933, 0.6343, 0.6972], ["O", 0.2535, 0.7785, 0.7945], ["O", 0.8152, 0.6952, 0.8372], ["Si", 0.6139, 0.9515, 0.5193], ["O", 0.6529, 0.1395, 0.9949], ["O", 0.4141, 0.9593, 0.8107], ["O", 0.4718, 0.5725, 0.6483], ["Nb", 0.0886, 0.1025, 0.9363], ["O", 0.5394, 0.7677, 0.6278], ["O", 0.017, 0.1131, 0.8853], ["Nb", 0.1351, 0.6758, 0.7884], ["Nb", 0.3196, 0.3905, 0.7992], ["O", 0.0025, 0.7711, 0.7899], ["O", 0.4975, 0.2355, 0.8701], ["O", 0.6265, 0.5857, 0.8102], ["O", 0.2679, 0.0597, 0.5361], ["O", 0.4713, 0.2973, 0.6363], ["O", 0.1815, 0.8867, 0.5729], ["O", 0.7975, 0.0883, 0.8648], ["Nb", 0.986, 0.3667, 0.6749], ["O", 0.5845, 0.744, 0.9737], ["O", 0.231, 0.2714, 0.6095], ["O", 0.1918, 0.5087, 0.9637], ["Nb", 0.1544, 0.4981, 0.8588], ["O", 0.7012, 0.8488, 0.882], ["O", 0.2733, 0.321, 0.4281], ["O", 0.2047, 0.7016, 0.6825], ["O", 0.4902, 0.8104, 0.9156], ["O", 0.8674, 0.4999, 0.6531], ["O", 0.5693, 0.0193, 0.4263], ["O", 0.3151, 0.159, 0.6915], ["Nb", 0.2071, 0.9689, 0.8626], ["O", 0.6532, 0.6331, 0.8962], ["O", 0.1154, 0.0804, 0.6495], ["O", 0.3713, 0.8833, 0.9866], ["O", 0.412, 0.4691, 0.584], ["O", 0.5504, 0.0068, 0.8754], ["O", 0.6603, 0.5154, 0.9586], ["O", 0.5296, 0.5976, 0.7212], ["Nb", 0.7065, 0.9837, 0.4546], ["O", 0.6149, 0.0757, 0.8151], ["O", 0.1155, 0.2976, 0.7871], ["O", 0.2717, 0.5985, 0.8743], ["O", 0.4882, 0.0078, 0.5261], ["O", 0.0826, 0.7301, 0.4955], ["O", 0.0539, 0.923, 0.8438], ["Si", 0.2745, 0.8233, 0.6784], ["O", 0.7493, 0.8659, 0.4186], ["O", 0.384, 0.8759, 0.4062], ["O", 0.3896, 0.9617, 0.5871], ["O", 0.2509, 0.7139, 0.9354], ["O", 0.1267, 0.4323, 0.9043], ["O", 0.9077, 0.4022, 0.7785], ["Nb", 0.6989, 0.9746, 0.8459], ["O", 0.4699, 0.6987, 0.8543], ["O", 0.2162, 0.1939, 0.9185], ["O", 0.8501, 0.3699, 0.9711], ["O", 0.3016, 0.8354, 0.8618], ["Nb", 0.0036, 0.8726, 0.4734], ["O", 0.1274, 0.1511, 0.4019], ["O", 0.0329, 0.5132, 0.435], ["O", 0.3205, 0.0835, 0.8629], ["O", 0.5866, 0.4136, 0.9002], ["O", 0.2168, 0.9308, 0.6996], ["O", 0.4603, 0.5837, 0.9254], ["O", 0.0779, 0.2544, 0.6935], ["O", 0.8522, 0.9269, 0.8256], ["O", 0.8544, 0.905, 0.4782], ["O", 0.1386, 0.0948, 0.8221], ["Nb", 0.4742, 0.0958, 0.8441], ["O", 0.1627, 0.9673, 0.9089], ["O", 0.4629, 0.4309, 0.8127], ["Nb", 0.9512, 0.0708, 0.8435], ["Nb", 0.6773, 0.8214, 0.6027], ["Nb", 0.412, 0.8014, 0.8163], ["Nb", 0.4662, 0.6225, 0.5969], ["O", 0.3188, 0.2217, 0.7935], ["Nb", 0.7988, 0.4391, 0.7423], ["Si", 0.2997, 0.8567, 0.5944], ["O", 0.0783, 0.271, 0.9607], ["O", 0.4767, 0.481, 0.4363], ["Si", 0.9384, 0.7559, 0.9322], ["O", 0.6445, 0.4338, 0.7558], ["O", 0.1062, 0.6316, 0.7405], ["Si", 0.9916, 0.3331, 0.8063], ["O", 0.696, 0.9439, 0.9552], ["O", 0.9511, 0.7988, 0.8915], ["O", 0.6288, 0.6434, 0.4105], ["O", 0.4534, 0.69, 0.7809], ["O", 0.1629, 0.0348, 0.9758], ["O", 0.2733, 0.854, 0.6365], ["Nb", 0.3928, 0.3108, 0.5983], ["O", 0.5233, 0.2427, 0.9438], ["O", 0.8774, 0.349, 0.4138], ["Si", 0.1504, 0.6415, 0.9555], ["O", 0.0258, 0.6439, 0.9355], ["O", 0.0809, 0.4987, 0.6842], ["O", 0.0707, 0.9586, 0.514], ["O", 0.8061, 0.7191, 0.6198], ["O", 0.3515, 0.7316, 0.5822], ["O", 0.8039, 0.7303, 0.9409], ["O", 0.9826, 0.8445, 0.9639], ["O", 0.0154, 0.4168, 0.8392], ["O", 0.6568, 0.8833, 0.5551], ["O", 0.0698, 0.6535, 0.8407], ["Nb", 0.6503, 0.6918, 0.8448], ["Si", 0.1483, 0.9956, 0.5472], ["O", 0.6962, 0.0536, 0.5024], ["Nb", 0.6573, 0.8078, 0.9318], ["O", 0.2534, 0.3764, 0.8465], ["O", 0.4295, 0.1818, 0.5688], ["O", 0.7677, 0.1336, 0.4344], ["Nb", 0.8351, 0.6479, 0.6642], ["O", 0.3804, 0.354, 0.5], ["O", 0.1645, 0.1086, 0.7514], ["O", 0.9322, 0.2081, 0.8157]]}, "structure_after_r2scan": {"lattice_angstrom": [[11.592, 0.0, 0.0], [0.0, 11.592, 0.0], [0.0, 0.0, 37.326]], "sites_fractional": [["Ge", 0.0526, 0.0208, 0.3886], ["Ge", 0.2313, 0.2495, 0.3888], ["Ge", 0.9698, 0.4572, 0.3933], ["Ge", 0.2835, 0.7779, 0.3847], ["Ge", 0.4885, 0.9703, 0.3864], ["Ge", 0.7805, 0.2387, 0.3958], ["Ge", 0.5417, 0.5224, 0.3938], ["Ge", 0.7156, 0.7486, 0.3871], ["Ge", 0.1143, 0.3737, 0.3503], ["Sn", 0.3842, 0.1343, 0.3526], ["Ge", 0.1425, 0.8806, 0.3482], ["Sn", 0.3832, 0.6109, 0.3513], ["Ge", 0.6426, 0.3701, 0.357], ["Sn", 0.8819, 0.1073, 0.3507], ["Ge", 0.6124, 0.8649, 0.3443], ["Sn", 0.8797, 0.6305, 0.3571], ["Ge", 0.0009, 0.2482, 0.31], ["Ge", 0.2562, 0.0063, 0.3096], ["Ge", 0.0071, 0.756, 0.3126], ["Ge", 0.2409, 0.4933, 0.3112], ["Ge", 0.5127, 0.263, 0.3124], ["Ge", 0.7421, 0.991, 0.3099], ["Ge", 0.4946, 0.7442, 0.3073], ["Ge", 0.753, 0.5001, 0.3133], ["Ge", 0.125, 0.125, 0.273], ["Ge", 0.375, 0.375, 0.273], ["Ge", 0.125, 0.625, 0.273], ["Ge", 0.375, 0.875, 0.273], ["Ge", 0.625, 0.125, 0.273], ["Ge", 0.875, 0.375, 0.273], ["Ge", 0.625, 0.625, 0.273], ["Ge", 0.875, 0.875, 0.273], ["Ge", 0.0041, 0.9959, 0.2355], ["Ge", 0.2459, 0.2541, 0.2355], ["Ge", 0.0041, 0.4959, 0.2355], ["Ge", 0.2459, 0.7541, 0.2355], ["Ge", 0.5041, 0.9959, 0.2355], ["Ge", 0.7459, 0.2541, 0.2355], ["Ge", 0.5041, 0.4959, 0.2355], ["Ge", 0.7459, 0.7541, 0.2355], ["Ge", 0.125, 0.375, 0.1954], ["Sn", 0.375, 0.125, 0.1954], ["Ge", 0.125, 0.875, 0.1954], ["Sn", 0.375, 0.625, 0.1954], ["Ge", 0.625, 0.375, 0.1954], ["Sn", 0.875, 0.125, 0.1954], ["Ge", 0.625, 0.875, 0.1954], ["Sn", 0.875, 0.625, 0.1954], ["Ge", 0.0041, 0.2541, 0.1553], ["Ge", 0.2459, 0.9959, 0.1553], ["Ge", 0.0041, 0.7541, 0.1553], ["Ge", 0.2459, 0.4959, 0.1553], ["Ge", 0.5041, 0.2541, 0.1553], ["Ge", 0.7459, 0.9959, 0.1553], ["Ge", 0.5041, 0.7541, 0.1553], ["Ge", 0.7459, 0.4959, 0.1553], ["Ge", 0.125, 0.125, 0.1177], ["Ge", 0.375, 0.375, 0.1177], ["Ge", 0.125, 0.625, 0.1177], ["Ge", 0.375, 0.875, 0.1177], ["Ge", 0.625, 0.125, 0.1177], ["Ge", 0.875, 0.375, 0.1177], ["Ge", 0.625, 0.625, 0.1177], ["Ge", 0.875, 0.875, 0.1177], ["Ge", 0.0052, 0.9999, 0.0818], ["Ge", 0.2383, 0.2596, 0.0798], ["Ge", 0.9965, 0.503, 0.0792], ["Ge", 0.2523, 0.7423, 0.0816], ["Ge", 0.4949, 0.0085, 0.0818], ["Ge", 0.7482, 0.249, 0.0779], ["Ge", 0.5081, 0.4934, 0.078], ["Ge", 0.7444, 0.7513, 0.0784], ["Ge", 0.0862, 0.3526, 0.0422], ["Sn", 0.3733, 0.1379, 0.0377], ["Ge", 0.1339, 0.8776, 0.0485], ["Sn", 0.3678, 0.6095, 0.0367], ["Ge", 0.6266, 0.3683, 0.0361], ["Sn", 0.8775, 0.1138, 0.0366], ["Ge", 0.6084, 0.8775, 0.0459], ["Sn", 0.8678, 0.6248, 0.0326], ["Ge", 0.9533, 0.2448, 0.9849], ["Ge", 0.2686, 0.9685, 0.0076], ["Ge", 0.0202, 0.7727, 0.0056], ["Ge", 0.2365, 0.4481, 0.0085], ["Ge", 0.528, 0.2242, 0.994], ["Ge", 0.7133, 0.998, 0.0024], ["Ge", 0.4752, 0.7791, 0.0062], ["Ge", 0.7622, 0.4609, 0.9925], ["Nb", 0.3485, 0.42, 0.4616], ["Nb", 0.1982, 0.114, 0.6918], ["Si", 0.3882, 0.0513, 0.543], ["Nb", 0.9623, 0.7719, 0.8383], ["O", 0.6806, 0.6887, 0.6752], ["O", 0.0072, 0.3086, 0.6218], ["O", 0.2005, 0.5204, 0.7982], ["O", 0.8231, 0.571, 0.7201], ["Nb", 0.1113, 0.6423, 0.4514], ["Nb", 0.5165, 0.687, 0.6697], ["Si", 0.1406, 0.1793, 0.776], ["O", 0.3701, 0.3589, 0.9109], ["O", 0.3547, 0.4716, 0.7475], ["O", 0.9449, 0.1165, 0.9532], ["O", 0.3068, 0.3372, 0.9823], ["O", 0.9738, 0.705, 0.6807], ["O", 0.242, 0.5336, 0.4689], ["O", 0.6054, 0.6481, 0.5691], ["Nb", 0.5036, 0.528, 0.7588], ["O", 0.2221, 0.7176, 0.4238], ["O", 0.8691, 0.3414, 0.7021], ["O", 0.0482, 0.9663, 0.4327], ["O", 0.9917, 0.7407, 0.4321], ["O", 0.1462, 0.6909, 0.9923], ["O", 0.612, 0.8051, 0.8202], ["O", 0.6185, 0.8616, 0.4774], ["O", 0.7248, 0.9413, 0.6202], ["Nb", 0.3936, 0.6745, 0.8993], ["O", 0.078, 0.0997, 0.5652], ["Si", 0.4916, 0.2886, 0.909], ["Nb", 0.2297, 0.3362, 0.9353], ["Nb", 0.1183, 0.21, 0.5997], ["O", 0.4061, 0.7995, 0.6843], ["Si", 0.6159, 0.5046, 0.9166], ["Si", 0.0926, 0.6425, 0.6942], ["O", 0.2657, 0.7654, 0.7946], ["O", 0.8263, 0.6885, 0.8331], ["Si", 0.6072, 0.938, 0.5135], ["O", 0.6511, 0.1341, 0.9946], ["O", 0.4275, 0.9381, 0.8112], ["O", 0.4553, 0.5834, 0.6374], ["Nb", 0.0962, 0.0935, 0.9366], ["O", 0.5457, 0.7781, 0.6228], ["O", 0.0333, 0.0989, 0.8835], ["Nb", 0.1423, 0.6739, 0.7859], ["Nb", 0.3094, 0.384, 0.7908], ["O", 0.0125, 0.7729, 0.7887], ["O", 0.4867, 0.2091, 0.8732], ["O", 0.6366, 0.5627, 0.8015], ["O", 0.2594, 0.0528, 0.5251], ["O", 0.4729, 0.3249, 0.6027], ["O", 0.1749, 0.8909, 0.567], ["O", 0.8016, 0.0729, 0.8693], ["Nb", 0.9951, 0.3751, 0.6698], ["O", 0.5859, 0.736, 0.975], ["O", 0.2347, 0.3001, 0.5812], ["O", 0.1833, 0.4966, 0.9633], ["Nb", 0.1596, 0.4842, 0.8552], ["O", 0.7123, 0.8388, 0.8844], ["O", 0.2786, 0.3114, 0.4304], ["O", 0.1993, 0.7157, 0.6791], ["O", 0.5032, 0.7854, 0.9136], ["O", 0.8705, 0.5002, 0.6496], ["O", 0.5621, 0.0194, 0.4243], ["O", 0.329, 0.1745, 0.6983], ["Nb", 0.2193, 0.9323, 0.8675], ["O", 0.6753, 0.5846, 0.8858], ["O", 0.1734, 0.1279, 0.6368], ["O", 0.3735, 0.8775, 0.9859], ["O", 0.4023, 0.5064, 0.5641], ["O", 0.5505, 0.9845, 0.879], ["O", 0.6823, 0.5078, 0.9544], ["O", 0.5114, 0.5962, 0.7125], ["Nb", 0.7019, 0.9853, 0.45], ["O", 0.6187, 0.0607, 0.8196], ["O", 0.0655, 0.2993, 0.7776], ["O", 0.281, 0.5796, 0.87], ["O", 0.4735, 0.9725, 0.5201], ["O", 0.0812, 0.728, 0.4923], ["O", 0.0769, 0.912, 0.8432], ["Si", 0.2748, 0.8308, 0.6708], ["O", 0.7458, 0.8681, 0.4145], ["O", 0.3785, 0.8795, 0.404], ["O", 0.3726, 0.9872, 0.582], ["O", 0.2667, 0.6857, 0.9325], ["O", 0.1364, 0.4196, 0.901], ["O", 0.865, 0.4011, 0.7813], ["Nb", 0.713, 0.9615, 0.8505], ["O", 0.4844, 0.6651, 0.8513], ["O", 0.2265, 0.1817, 0.9193], ["O", 0.8612, 0.3609, 0.9726], ["O", 0.3249, 0.8081, 0.8636], ["Nb", 0.9962, 0.8675, 0.4685], ["O", 0.1249, 0.149, 0.4012], ["O", 0.0386, 0.5062, 0.4327], ["O", 0.3082, 0.0581, 0.8563], ["O", 0.5995, 0.3744, 0.9028], ["O", 0.225, 0.9476, 0.6885], ["O", 0.4844, 0.5588, 0.9207], ["O", 0.0915, 0.2657, 0.6866], ["O", 0.8663, 0.9263, 0.8261], ["O", 0.8497, 0.9082, 0.4741], ["O", 0.0936, 0.0984, 0.8082], ["Nb", 0.4793, 0.0696, 0.8467], ["O", 0.1709, 0.9462, 0.9129], ["O", 0.4589, 0.4103, 0.8016], ["Nb", 0.9647, 0.0701, 0.8411], ["Nb", 0.6847, 0.8206, 0.5973], ["Nb", 0.4324, 0.7815, 0.8159], ["Nb", 0.4651, 0.636, 0.586], ["O", 0.2749, 0.2264, 0.7793], ["Nb", 0.791, 0.4331, 0.7371], ["Si", 0.298, 0.8695, 0.5868], ["O", 0.0873, 0.263, 0.9601], ["O", 0.4772, 0.4738, 0.4349], ["Si", 0.942, 0.7485, 0.9307], ["O", 0.6307, 0.4247, 0.7427], ["O", 0.1106, 0.6382, 0.7373], ["Si", 0.9623, 0.336, 0.8058], ["O", 0.6984, 0.9358, 0.9572], ["O", 0.9549, 0.7937, 0.89], ["O", 0.6252, 0.6424, 0.4083], ["O", 0.4623, 0.6775, 0.7775], ["O", 0.1668, 0.0302, 0.9769], ["O", 0.2751, 0.8442, 0.6283], ["Nb", 0.3933, 0.334, 0.5644], ["O", 0.5057, 0.2205, 0.9466], ["O", 0.8729, 0.3524, 0.411], ["Si", 0.1566, 0.6313, 0.9533], ["O", 0.0328, 0.6395, 0.933], ["O", 0.0867, 0.5077, 0.6802], ["O", 0.0573, 0.9567, 0.509], ["O", 0.8108, 0.7165, 0.616], ["O", 0.3654, 0.7579, 0.5707], ["O", 0.8072, 0.7177, 0.939], ["O", 0.9823, 0.8372, 0.9627], ["O", 0.0119, 0.4217, 0.8356], ["O", 0.6589, 0.8806, 0.5501], ["O", 0.0791, 0.6504, 0.839], ["Nb", 0.6626, 0.6568, 0.8384], ["Si", 0.1406, 0.9966, 0.5402], ["O", 0.6769, 0.0506, 0.4979], ["Nb", 0.6628, 0.7996, 0.9345], ["O", 0.2517, 0.3616, 0.8393], ["O", 0.4305, 0.1814, 0.5472], ["O", 0.7637, 0.135, 0.4306], ["Nb", 0.8339, 0.6471, 0.6604], ["O", 0.3875, 0.3671, 0.5055], ["O", 0.1278, 0.1112, 0.7387], ["O", 0.911, 0.2161, 0.823]]}, "definitions": "The barrier for holes is the channel's valence edge less the insulator's, and that for electrons is the insulator's conduction edge less the channel's. By our own rule, the glass's valence edge passes over one filled level for every 20 anions, which in oxides usually puts it 0.2 to 0.7 eV under the highest, and with nitrogen can put it further. Its conduction edge passes over up to as many empty levels that are spread over fewer than ten atoms.", "notes_on_the_results": {"caveats": ["The channel has next to no gap in this calculation, and any that the real one has would lower the barrier for electrons."]}, "run_times": ["r²SCAN and HSE06 on the channel's crystal in our DFT code (8 atoms): 55 s on 16 vCPUs (Intel Xeon).", "melt, quench and vibrations of the glass with PET-MAD, 6 runs (104 atoms): 1,826 to 2,383 s each on 4 vCPUs (AMD EPYC, Intel Xeon).", "r²SCAN relaxation of the glass in our DFT code, 6 runs (104 atoms): 190 to 416 s each on 16 vCPUs (AMD EPYC).", "levels of the glass in our DFT code, once with HSE06 and twice with dielectric-dependent PBE0, 6 runs (104 atoms): 345 to 528 s each on 16 vCPUs (AMD EPYC).", "melt and quench of the insulator on the channel with PET-MAD, 10 runs (238 atoms): 558 to 3,204 s each on 16 vCPUs (AMD EPYC, Intel Xeon).", "r²SCAN relaxation of the stack in our DFT code, 10 runs (238 atoms): 328 to 592 s each on 16 vCPUs (AMD EPYC, Intel Xeon)."]}